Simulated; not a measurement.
{"formula": "Pr2Y2BBr5", "space_group": "C2/m", "property": "relaxed structure and formation energy", "method": {"name": "r²SCAN+rVV10", "program": "our DFT code"}, "notes": ["A learned potential took the relaxation's first steps, and DFT finished it. No distortion of lower symmetry was looked for, except any that an order of spins or orbitals brings, so the crystal may be unstable against one.", "The hull is built from a list of measured and predicted phases of these elements, in the same method. Most of those were relaxed by a learned potential and then loosely by DFT, which in a few left the potential's cell as it was.", "The states at the Fermi level are averaged over about 0.1 eV.", "A label such as Br1 counts that element's sites, in the structure's order.", "Our list of phases has no other structure of this formula, so none was compared.", "Pr is calculated as trivalent, with its 4f electrons held in the core, so their moment and levels are left out. Its PAW file is pslibrary's, regenerated with an added f projector that was set by agreement with VASP.", "Holding 4f in the core leaves false steps in formation energy from one lanthanide to the next. The energy above the hull mostly cancels these steps. A frozen 4f shell overstates the lanthanides' contraction."], "structure": {"cell": {"a": 17.871, "b": 3.991, "c": 8.463, "beta": 104.69}, "sites": [["Pr", "4i", 0.5026, 0, 0.2176], ["Y", "4i", 0.1455, 0, 0.0749], ["B", "2a", 0, 0, 0], ["Br", "2c", 0, 0, 0.5], ["Br", "4i", 0.3255, 0, 0.1567], ["Br", "4i", 0.3223, 0, 0.672]], "relaxed_in": "r²SCAN+rVV10", "before_relaxation": {"source": "a calculated one from the Open Quantum Materials Database", "space_group": "C2/m", "cell": {"a": 18.206, "b": 4.013, "c": 8.621, "beta": 102.69}, "sites": [["Pr", "4i", 0.4986, 0, 0.213], ["Y", "4i", 0.1417, 0, 0.0735], ["B", "2a", 0, 0, 0], ["Br", "2c", 0, 0, 0.5], ["Br", "4i", 0.324, 0, 0.1502], ["Br", "4i", 0.3304, 0, 0.6796]]}}, "values": {"formation_energy_eV_per_atom": -1.632, "energy_above_hull_meV_per_atom": 14, "band_gap_eV": 0.0, "states_at_fermi_level_per_eV_per_atom": 0.34, "unenhanced_sommerfeld_coefficient_mJ_per_K2_per_mol_of_atoms": 0.81, "density_g_per_cm3": 4.95, "volume_Å3_per_atom": 29.19, "magnetic_order_without_4f_moments": "none", "dimensions_of_bonding": 3, "is_polar": false, "nearest_neighbours_Å": {"Y–B": 2.52, "Pr–B": 2.71, "Y–Br": 2.88, "Pr–Br": 3.03}, "neighbours": {"Pr": "2 B at 2.71 Å (95° apart), 4 Br (1 at 3.03, 1 at 3.07 and 2 at 3.12 Å), 1 Pr at 3.66 Å and 4 Y (2 at 3.68 and 2 at 3.71 Å) [PrB₂Br₄ octahedron, angles 79 to 95°]", "Y": "1 B at 2.52 Å, 5 Br (2 at 2.88, 2 at 2.93 and 1 at 3.11 Å) and 4 Pr (2 at 3.68 and 2 at 3.71 Å) [YBBr₅ octahedron, angles 79 to 101°]", "B": "2 Y at 2.52 Å and 4 Pr at 2.71 Å", "Br1": "4 Pr at 3.12 Å", "Br2": "3 Y (2 at 2.93 and 1 at 3.11 Å) and 1 Pr at 3.07 Å", "Br3": "2 Y at 2.88 Å and 1 Pr at 3.03 Å"}, "shortest_distances_of_other_pairs_Å": {"Y–Y": 3.99}, "lowest_mixture_of_other_formulas": [{"formula": "Y3BBr3", "space_group": "I4_132", "share_of_atoms": 0.467, "formation_energy_eV_per_atom": -1.512, "structure_is_from": "the Materials Project"}, {"formula": "Pr10B2Br15", "space_group": "P-1", "share_of_atoms": 0.45, "formation_energy_eV_per_atom": -1.758, "structure_is_by_analogy": true}, {"formula": "Pr2Br3", "space_group": "C2/m", "share_of_atoms": 0.083, "formation_energy_eV_per_atom": -1.79, "structure_is_by_analogy": true}], "energy_above_that_mixture_meV_per_atom": 14}, "notes_on_the_results": {"notes": ["Through its 4 Br, Pr shares an edge with 1 Pr, and corners with 4 Pr (Pr–Br–Pr 79 to 180°) and 5 Y. Through its 5 Br, Y shares edges with 4 Y, and corners with 5 Pr. That count leaves out B.", "The formation energy is relative to double hcp Pr, hcp Y (ferromagnetic in r²SCAN+rVV10, unlike the real metal; the moments lower that metal by about 40 meV per Y atom), α-rhombohedral B and solid Br₂.", "No lower state came from starting with parallel or opposed spins."], "on_the_method": {"known_error": "On compounds with a large volume per atom in our tests, it missed measured formation enthalpies by 0.06 eV per atom and volumes by 1.7% on average. Its competing phases and elements may have used any of our builds. Put on one zero, their energies agreed within 0.13 meV per atom in nine of ten, but about one magnetic run in fifty ended in another state."}}, "run_times": {"relaxation_and_ground_state": ["The learned potential PET-OMat, first guess at the structure, which DFT may not use (10 atoms): 10 s on 4 vCPUs (AMD EPYC).", "Our DFT code, r²SCAN+rVV10 single point, 3 runs (10 atoms): from 13 s (80 k-points, light settings) to 23 s (36 k-points, spin-polarised) on 4 vCPUs (Intel Xeon), summing to 56 s.", "Our DFT code, r²SCAN+rVV10 single point, 9 runs: from 7 s (10 atoms, 80 k-points, spin-polarised, light settings) to 24 s (20 atoms, 40 k-points, spin-polarised, light settings) on 16 vCPUs (Intel Xeon), summing to 2.2 min.", "Our DFT code, r²SCAN+rVV10 relaxation (10 atoms, 144 k-points, 7 steps): 17 s on 16 vCPUs (Intel Xeon).", "Our DFT code, r²SCAN+rVV10 single point with band energies (10 atoms, 160 k-points, bands at 225 k-points): 21 s on 16 vCPUs (Intel Xeon).", "Together these used 50 vCPU-minutes."]}}